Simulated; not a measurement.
{"formula": "Zr5N6", "space_group": "C2/m", "property": "band gap", "method": {"name": "HSE06, without phonons or spin–orbit coupling", "program": "dft", "known_error": "In our tests HSE06 closed several narrow gaps, of up to 0.3 eV, and an optical one of 0.75 eV. A zero can also be false where the real crystal has a lower symmetry."}, "notes": ["The calculation keeps the crystal's symmetry, so it could miss a gap that needs orbitals or charges to order, or atoms to pair."], "structure": {"cell": {"a": 5.59, "b": 9.662, "c": 5.563, "beta": 109.37}, "sites": [["Zr", "2a", 0, 0, 0], ["Zr", "4g", 0, 0.34, 0], ["Zr", "4h", 0, 0.167, 0.5], ["N", "4i", 0.2356, 0, 0.7567], ["N", "8j", 0.2366, 0.175, 0.2395]], "relaxed_in": "r²SCAN", "starting_structure": "a calculated one from the Alexandria database"}, "values": {"band_gap_eV": 0.0}, "ground_state": {"method": "r²SCAN", "program": "dft", "energy_above_hull_meV_per_atom": 28, "band_gap_eV": 0.0, "magnetic_order": "none"}, "run_times": {"this_property": ["HSE06 single point with band energies (11 atoms, 5×5×5 k-mesh, bands at 8 k-points): 2.5 min on 16 vCPUs (AMD EPYC)."]}}